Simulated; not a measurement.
{"formula": "CuN4H12I4", "space_group": "C2/m", "property": "magnetic ground state among collinear orders", "method": {"name": "r²SCAN+rVV10", "program": "dft", "known_error": "On insulators without a U in our tests, it told rightly whether a magnet has a net moment or is an antiferromagnet in 124 of 135, missed measured ordered moments by 0.4 μB on average, and gave an order to 9 of 22 that really have none. Its competing phases and elements may have used one too. Put on one zero, their energies agreed within 0.13 meV per atom in nine of ten, but about one magnetic run in fifty ended in another state."}, "notes": ["The moments are spins alone, and a site's is that within a sphere whose radius is about 0.4 of its atom's shortest bond.", "The values with spin–orbit coupling rest on a further run, with no atom moved and the spins started along c. All the others leave it out.", "r²SCAN binds monovalent Cu in halides too weakly against divalent Cu and the metal, by 0.3 to 0.5 eV for each Cu atom in our tests against measurement. So it makes the real CuCl, CuBr and CuI unstable, and halides with less Cu too stable.", "Without a U, the gap in r²SCAN+rVV10 of a compound with moments on an open d shell can be several times too narrow.", "With spin–orbit coupling a gap in r²SCAN+rVV10 is usually too narrow, so it needn't be nearer the real one than the gap without."], "caution": "Some of these results are doubtful; see the notes after them.", "values": {"magnetic_order": "ferromagnetic", "kind_of_order_is_decided_in_this_method": false, "net_moment_μB_per_formula_unit": 1.0, "magnetisation_T": 0.037, "site_moments_μB": {"Cu": 0.65, "N": 0.03}, "with_spin_orbit": {"sizes_of_spin_moments_μB": {"Cu": 0.65}, "net_spin_moment_μB_per_formula_unit": 1.0}, "without_it_on_the_same_k_points": {"sizes_of_spin_moments_μB": {"Cu": 0.65}, "net_spin_moment_μB_per_formula_unit": 1.0}, "list_of_orders": [{"order": "parallel spins", "energy_meV_per_magnetic_atom": 0}, {"order": "spins opposed in all of the Cu–Cu pairs at 6.52 Å and none at 7.36 Å", "energy_meV_per_magnetic_atom": 0.0}, {"order": "spins opposed in none of the Cu–Cu pairs at 6.52 Å and half at 7.36 Å", "energy_meV_per_magnetic_atom": 0.2}, {"order": "spins opposed in all of the Cu–Cu pairs at 6.52 Å and half at 7.36 Å", "energy_meV_per_magnetic_atom": 0.2}]}, "structure": {"cell": {"a": 11.81, "b": 8.773, "c": 6.522, "beta": 111.86}, "sites": [["Cu", "2a", 0, 0, 0], ["N", "8j", 0.093, 0.1657, 0.2115], ["H", "8j", 0.036, 0.2513, 0.2187], ["H", "8j", 0.1358, 0.1285, 0.3701], ["H", "8j", 0.1584, 0.2149, 0.166], ["I", "4i", 0.1992, 0, 0.7814], ["I", "4i", 0.4077, 0, 0.2825]], "relaxed_in": "r²SCAN+rVV10", "starting_structure": "a calculated one from the Materials Project"}, "ground_state": {"method": "r²SCAN+rVV10", "program": "dft", "energy_above_hull_meV_per_atom": 53}, "notes_on_the_results": {"notes": ["By their coarse meshes of k-points, the list's energies can be several meV off.", "The lowest orders that were compared lie within 1 meV per magnetic atom of each other, so in this method the crystal would order only below about 10 K, if at all, unless other pairs of spins couple more strongly.", "The magnetic order is undecided, since the lowest states are too close to rank with confidence. One of them has opposed spins and no net moment, and the values are for another.", "This is the lowest state found from seven collinear starts. The list's distances and energies, per Cu, are from rougher runs with fewer k-points, on the structure relaxed from parallel spins. With the full k-points, and relaxed only where that promised a gain, the best other state lies within 0.1 meV per Cu of it. The gap depends on the order: in r²SCAN+rVV10 and on the same k-points, another state, with opposed spins and no net moment, has a gap that is 0.06 eV wider. The list leaves out further states, from +0.3 up."]}}